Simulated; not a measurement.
{"material": "amorphous In₅₇Hf₂₅Zn₁₈ oxide", "nominal_atomic_percent": {"Hf": 9.86, "In": 22.49, "O": 60.55, "Zn": 7.1}, "how_its_cells_were_made": "The learned potential PET-MAD-S 1.6 cooled 6 melts of about 98 atoms (starting temperature 4000 to 4400 K) at 87 to 97 K/ps, with its pressure corrected to DFT's, to 45% of their starting temperature, and then to 300 K in a few ps. VASP, in r²SCAN+rVV10 without spin, then relaxed each glass's atoms and volume at 0 K. Springs kept the hot anions from pairing. So fast a quench leaves more disorder than a real glass has, and the composition may really crystallise or unmix.", "cell": "Number 1 of 6. One cell's values scatter about the glass's.", "atoms_in_the_cell": {"Hf": 10, "In": 22, "O": 60, "Zn": 7}, "structure": {"method": "A learned potential's quench, last relaxed in r²SCAN+rVV10 by our DFT code.", "cubic_cell_side_angstrom": 10.94, "positions_angstrom": {"Hf": [[6.67, 9.23, 1.28], [7.06, 10.2, 8.72], [1.12, 0.57, 4.76], [0.41, 2.46, 2.13], [1.34, 7.34, 9.88], [2.83, 3.75, 10.42], [5.61, 5.46, 8.47], [3.95, 9.33, 3.45], [4.94, 0.71, 0.34], [0.28, 2.29, 7.59]], "In": [[8.44, 1.61, 10.67], [8.49, 4.26, 7.76], [10.17, 4.83, 5.11], [4.18, 6.76, 1.23], [3.49, 3.67, 6.56], [6.84, 8.7, 5.22], [9.03, 10.79, 6.13], [0.95, 9.71, 7.56], [8.08, 3.43, 3.16], [7.94, 6.32, 10.75], [10.69, 6.25, 2.05], [9.02, 7.36, 7.81], [10.66, 4.17, 10.16], [0.48, 7.77, 4.91], [6.08, 5.02, 5.02], [6.31, 0.58, 3.34], [3.8, 7.53, 6.83], [4.0, 9.13, 9.55], [9.79, 9.13, 10.61], [4.28, 0.02, 6.36], [5.74, 3.76, 1.04], [1.29, 0.8, 10.45]], "O": [[8.07, 4.29, 5.37], [6.09, 9.2, 3.23], [4.72, 5.56, 6.49], [6.34, 4.67, 2.92], [6.44, 1.08, 9.75], [4.75, 1.98, 6.84], [2.41, 8.42, 8.3], [6.21, 7.21, 1.15], [9.93, 6.76, 5.99], [6.3, 5.07, 10.33], [9.35, 5.57, 9.34], [3.8, 4.8, 0.97], [9.41, 2.78, 9.07], [7.93, 9.06, 7.03], [10.81, 7.25, 0.25], [10.79, 0.39, 3.08], [4.43, 0.36, 4.29], [2.04, 9.87, 3.68], [7.02, 2.12, 4.41], [4.37, 10.04, 1.63], [0.77, 9.82, 0.23], [5.84, 9.68, 10.44], [0.42, 0.45, 8.57], [0.3, 4.34, 1.19], [5.15, 10.02, 7.95], [2.11, 2.31, 0.85], [10.82, 9.65, 5.73], [7.5, 0.7, 7.23], [10.44, 4.07, 7.01], [6.97, 6.83, 4.55], [2.23, 6.96, 5.67], [3.86, 4.13, 4.48], [8.04, 8.14, 9.68], [4.97, 1.97, 2.07], [4.79, 7.25, 8.68], [4.71, 8.87, 5.48], [1.61, 5.42, 9.84], [6.88, 0.32, 1.35], [7.34, 6.09, 7.66], [4.56, 2.61, 10.5], [8.68, 5.86, 1.72], [3.57, 7.31, 3.11], [8.07, 10.29, 4.38], [8.73, 10.71, 9.78], [1.83, 2.52, 6.41], [8.62, 9.07, 1.46], [3.34, 0.13, 10.12], [2.27, 10.68, 6.26], [3.87, 4.2, 8.62], [7.74, 3.04, 1.1], [10.49, 1.28, 5.95], [1.29, 2.86, 9.33], [0.72, 5.75, 3.85], [6.53, 3.6, 7.73], [2.97, 7.84, 10.94], [10.41, 1.64, 0.57], [1.83, 2.04, 3.6], [10.1, 3.38, 3.5], [10.74, 8.26, 3.0], [10.75, 8.29, 8.7]], "Zn": [[0.96, 9.67, 2.1], [6.73, 2.21, 6.29], [3.69, 2.45, 3.39], [2.75, 5.77, 4.18], [7.2, 6.5, 2.73], [9.44, 9.85, 3.04], [5.37, 2.33, 8.71]]}}, "density": {"method": "The volume that VASP's r²SCAN+rVV10 gave after the learned potential's quench.", "known_error": "It was 4% from the measured density (root mean square) in 45 oxide glasses and dense films.", "g_per_cm3": 7.26}, "thermal_conductivity": {"method": "Calculated by the harmonic theory of Allen and Feldman, in r²SCAN+rVV10 without spin, by our plane-wave PAW DFT code. That relaxed the cell's atoms again at its volume, to 0.003 eV/Å, and found its force constants by perturbation theory, at 500 eV and Γ. They were interpolated to 4×4×4 wavevectors, with the long-ranged forces of the Born charges. A mode's diffusivity sums its couplings to the others by the heat flux, and we gave that sum's delta function a Gaussian's standard deviation of 0.99 meV, which is four spacings of the lower half of the modes. The modes have Bose–Einstein statistics, and the structure is frozen at every temperature. Anharmonicity, the long free paths of sound waves, any electrons' heat and a film's interfaces are left out.", "known_error": "It usually reads low, and it failed its check on films. For about 55 bulk oxide glasses at room temperature, it gave a median 0.8 of the measured value, and 0.65 to 1.1 for eight in ten. About a quarter of those were measured as diffusivities, which we multiplied by our own heat capacities. For 19 oxide and nitride films the median was 0.8 too, but that range was 0.5 to 1.6, and it predicted the changes between one laboratory's films no better than assuming none. In–Zn and In–Ga–Zn oxides read 0.45 to 0.75, and no oxide of Hf or Zr could be checked. Other temperatures are nearly unchecked, and the cold values can be much lower still, as Si₃N₄'s was at 100 K.", "at_300_k_w_per_m_k": 0.753, "along_x_y_and_z_at_300_k_w_per_m_k": [0.717, 0.744, 0.798], "by_temperature_w_per_m_k": {"100 K": 0.428, "150 K": 0.558, "200 K": 0.647, "250 K": 0.71, "300 K": 0.753, "400 K": 0.805, "500 K": 0.834, "600 K": 0.851}}, "dielectric_response": {"method": "Perturbation theory in r²SCAN+rVV10 by our DFT code, on a shifted 2×2×2 mesh, with the ions' part from the harmonic modes at Γ. One soft mode can dominate that part in a cell.", "known_error": "These weren't themselves checked against measurements. In 356 oxide cells both constants were a median 2% above those of a method in VASP, whose static constant erred by about 25% against measured oxides. That one was 1.6 to 1.8 times too high for five of nine films with much La or Zr, and only 0.4 to 0.6 of the four highest measured constants, those of Nb₂O₅, SrTa₂O₆, LaLuO₃ and a bismuth borate.", "electronic_dielectric_constant": 4.27, "static_dielectric_constant": 16.4, "mean_born_charges_e": {"Hf": 4.9, "In": 3.25, "O": -2.26, "Zn": 2.13}}, "run_times": ["r²SCAN+rVV10 relaxation, perturbation theory with a field and Allen–Feldman sums in our DFT code (99 atoms): 730 s on 16 vCPUs (AMD EPYC)."]}